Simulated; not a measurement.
{"formula": "HgCdTe2", "space_group": "Cm", "property": "spin–orbit splittings at the band edges", "method": {"name": "r²SCAN with spin–orbit coupling", "program": "dft", "known_error": "In our tests on 11 semiconductors with no atom heavier than tellurium, r²SCAN's split-off energies were typically 5% under the measured ones (in Carrier and Wei, arXiv:cond-mat/0403409), while its gaps are usually too narrow, and its spin splittings have had only one test against measurement (Sakano et al., arXiv:1205.3005)."}, "notes": ["The bands, and so the gap, were made self-consistent with spin–orbit coupling, with no atom moved.", "The remaining notes are on the crystal's structure and ground state.", "The ground state's two gaps alone don't show whether spin–orbit coupling has inverted the bands.", "With spin–orbit coupling a gap in r²SCAN+rVV10 is usually too narrow, unless the bands are inverted, so it needn't be nearer the real one than the gap without."], "caution": "Some of these results are doubtful; see the notes after them.", "values": {"r²SCAN_gap_without_the_coupling_eV": 0.35, "r²SCAN_gap_with_the_coupling_eV": 0.1, "valence_top_at": "Γ", "conduction_bottom_at": "Γ", "valence_spin_splitting_meV": 0, "conduction_spin_splitting_meV": 0, "conduction_spin_splitting_coefficient_α_eV_Å": 0.56}, "structure": {"cell": {"a": 15.299, "b": 4.614, "c": 7.979, "beta": 100.05}, "sites": [["Hg", "2a", 0, 0, 0], ["Hg", "2a", 0.25, 0, 0.7497], ["Cd", "2a", 0.5001, 0, 0.4996], ["Cd", "2a", 0.7501, 0, 0.2491], ["Te", "2a", 0.1878, 0, 0.0629], ["Te", "2a", 0.4376, 0, 0.812], ["Te", "2a", 0.6872, 0, 0.5613], ["Te", "2a", 0.9374, 0, 0.3134]], "relaxed_in": "r²SCAN+rVV10", "starting_structure": "a calculated one from the Alexandria database"}, "ground_state": {"method": "r²SCAN+rVV10", "program": "dft", "energy_above_hull_meV_per_atom": 5, "magnetic_order": "none"}, "notes_on_the_results": {"notes": ["In so narrow a gap the coupling may have inverted the bands, which this calculation doesn't check.", "r²SCAN's gap with the coupling, 0.10 eV, is well under HSE06's with spin–orbit coupling, 0.43, which can make the spin splittings many times too large.", "Without the coupling, the valence edge at Γ has three levels within 8.6 meV. With it, the second pair of levels there lies 6.0 meV lower than the first, and the third 792 meV lower. The closest fit to one threefold level has a split-off energy of 789 meV. That doesn't count as a value, since the coupling may have carried them past the other edge.", "Without the coupling, the conduction edge isn't a threefold level that lies clear of the other bands, so it gets no split-off energy.", "Spins at the valence edge: the band's two branches lie within 1 meV of each other. At Γ another level lies only 6.0 meV away, so no one linear coefficient describes it. In the directions that were tried, a step of 0.004 Å⁻¹ parts the two levels nearest the gap as an α of up to 0.46 eV Å would, which doesn't count.", "Spins at the conduction edge: the band's two branches lie within 1 meV of each other. Near Γ they part by 2αk, with a linear coefficient α of 0.56 eV Å along [2 0 −1], 0.37 along [0 1 0], and next to nothing at right angles to both. The spins mix Rashba's pattern with Dresselhaus's. Their component along any one axis makes up at most 69% of their squared length, with each direction of k weighted by its splitting squared. By the same measure, Rashba's pattern makes up 32%.", "The remaining notes are on the crystal's structure and ground state.", "In r²SCAN+rVV10, a gap as narrow as this crystal's is often half the real one, or less."]}, "run_times": {"this_property": ["r²SCAN single point, 2 runs (8 atoms): 9 s (36 k-points) and 19 s (128 k-points) on 4 vCPUs (AMD EPYC).", "r²SCAN single point with band energies (8 atoms, 80 k-points, bands at 141 k-points): 17 s on 16 vCPUs (AMD EPYC).", "r²SCAN single point with band energies, 2 runs (8 atoms, 80 k-points, bands at 5 k-points): 10 s each on 4 vCPUs (AMD EPYC).", "r²SCAN+SOC single point with band energies (8 atoms, 60 k-points, with a search for the band edges over many further k-points): 47 s on 16 vCPUs (AMD EPYC).", "Together these used 20 vCPU-minutes."]}}